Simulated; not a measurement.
{"formula": "Ag2GaAlTe4", "space_group": "I-4", "property": "shifts of the vibrations at Γ with pressure", "method": {"name": "harmonic modes at Γ, from force constants by displacements in r²SCAN+rVV10, in cells with 2% less and more volume, with the shape and atoms relaxed", "program": "The DFT code, with our own scripts for the modes and their slopes", "known_error": "In our tests on 14 insulators without moments, half of 62 measured slopes, all under 10 cm⁻¹ per GPa, were met within 0.4, and nine in ten within 1.1."}, "notes": ["A Grüneisen parameter is −d ln ν/d ln V, and a slope is that times the frequency over the bulk modulus, both at zero pressure and 0 K.", "Under 50 cm⁻¹ neither a Grüneisen parameter nor a slope counts as a value, since a small error in the forces can change them much.", "In our tests, two codes' Grüneisen parameters differed by up to 0.15 for lines above 170 cm⁻¹, and mostly by up to 0.4 for those from 90 to 150, and none under 90 was compared. For a line near 90 cm⁻¹ that pressure softens fast, they were −5.9 and −4.4.", "Polar modes are taken at their transverse frequencies.", "The values leave out spin–orbit coupling.", "The remaining notes are on the crystal's structure and ground state.", "r²SCAN+rVV10 puts Cu's and Ag's filled d levels too high, so such a compound's gap is typically 0.6 to 1.1 eV too narrow, and can close.", "With spin–orbit coupling a gap in r²SCAN+rVV10 is usually too narrow, so it needn't be nearer the real one than the gap without."], "structure": {"cell": {"a": 6.339, "c": 12.021}, "sites": [["Ag", "2a", 0, 0, 0], ["Ag", "2c", 0, 0.5, 0.25], ["Ga", "2b", 0, 0, 0.5], ["Al", "2d", 0, 0.5, 0.75], ["Te", "8g", 0.2305, 0.25, 0.6254]], "relaxed_in": "r²SCAN+rVV10", "starting_structure": "a calculated one from the Open Quantum Materials Database"}, "values": {"highest_mode_slope_cm-1_per_GPa": 8.2, "highest_mode_gruneisen_parameter": 1.33, "least_gruneisen_parameter_of_modes_from_50_cm-1": -0.4, "modes": [{"frequency_cm-1": 28, "symmetry": "E", "allowed_in": "Raman and infrared", "gruneisen_parameter": null, "slope_cm-1_per_GPa": null, "kinetic_energy_and_motion": "Ag 54%, Te 43%"}, {"frequency_cm-1": 53, "symmetry": "B", "allowed_in": "Raman and infrared", "gruneisen_parameter": -0.2, "slope_cm-1_per_GPa": -0.2, "kinetic_energy_and_motion": "Ag 45%, Te 36%, Ga 17%"}, {"frequency_cm-1": 58, "symmetry": "B", "allowed_in": "Raman and infrared", "gruneisen_parameter": 0.1, "slope_cm-1_per_GPa": 0.2, "kinetic_energy_and_motion": "Ag 64%, Te 31%"}, {"frequency_cm-1": 70, "symmetry": "E", "allowed_in": "Raman and infrared", "gruneisen_parameter": -0.4, "slope_cm-1_per_GPa": -0.5, "kinetic_energy_and_motion": "Te 56%, Ag 22%, Ga 16%"}, {"frequency_cm-1": 118, "symmetry": "E", "allowed_in": "Raman and infrared", "gruneisen_parameter": 2.2, "slope_cm-1_per_GPa": 5.1, "kinetic_energy_and_motion": "Ag 56%, Te 36%"}, {"frequency_cm-1": 124, "symmetry": "A", "allowed_in": "Raman", "gruneisen_parameter": 1.6, "slope_cm-1_per_GPa": 4.1, "kinetic_energy_and_motion": "Te 100%"}, {"frequency_cm-1": 130, "symmetry": "A", "allowed_in": "Raman", "gruneisen_parameter": 1.6, "slope_cm-1_per_GPa": 4.1, "kinetic_energy_and_motion": "Te 100%"}, {"frequency_cm-1": 130, "symmetry": "B", "allowed_in": "Raman and infrared", "gruneisen_parameter": 1.8, "slope_cm-1_per_GPa": 4.6, "kinetic_energy_and_motion": "Te 58%, Ag 34%"}, {"frequency_cm-1": 136, "symmetry": "B", "allowed_in": "Raman and infrared", "gruneisen_parameter": 1.8, "slope_cm-1_per_GPa": 5.0, "kinetic_energy_and_motion": "Te 67%, Ag 31%"}, {"frequency_cm-1": 138, "symmetry": "E", "allowed_in": "Raman and infrared", "gruneisen_parameter": 2.4, "slope_cm-1_per_GPa": 6.7, "kinetic_energy_and_motion": "Te 58%, Ag 41%"}, {"frequency_cm-1": 146, "symmetry": "A", "allowed_in": "Raman", "gruneisen_parameter": 1.3, "slope_cm-1_per_GPa": 3.9, "kinetic_energy_and_motion": "Te 100%"}, {"frequency_cm-1": 201, "symmetry": "B", "allowed_in": "Raman and infrared", "gruneisen_parameter": 1.53, "slope_cm-1_per_GPa": 6.2, "kinetic_energy_and_motion": "Ga 65%, Te 35%; stretches Ga–Te"}, {"frequency_cm-1": 201, "symmetry": "E", "allowed_in": "Raman and infrared", "gruneisen_parameter": 1.58, "slope_cm-1_per_GPa": 6.4, "kinetic_energy_and_motion": "Ga 67%, Te 33%; stretches Ga–Te"}, {"frequency_cm-1": 302, "symmetry": "B", "allowed_in": "Raman and infrared", "gruneisen_parameter": 1.28, "slope_cm-1_per_GPa": 7.8, "kinetic_energy_and_motion": "Al 87%; stretches Al–Te"}, {"frequency_cm-1": 305, "symmetry": "E", "allowed_in": "Raman and infrared", "gruneisen_parameter": 1.33, "slope_cm-1_per_GPa": 8.2, "kinetic_energy_and_motion": "Al 88%; stretches Al–Te"}], "bulk_modulus_GPa": 50, "percent_change_of_axes_for_1_percent_of_volume": {"a": 0.31, "c": 0.37}}, "ground_state": {"method": "r²SCAN+rVV10", "program": "dft", "energy_above_hull_meV_per_atom": 1, "magnetic_order": "none"}, "notes_on_the_results": {"notes": ["A separate calculation of its harmonic spectrum, by frozen waves, found no imaginary mode at its own wavevectors."]}, "run_times": {"this_property": ["r²SCAN+rVV10 relaxation in a fixed cell, 7 runs (8 atoms, 144 k-points): from 8 s (1 step) to 14 s (3 steps) on 16 vCPUs (AMD EPYC), summing to 77 s.", "r²SCAN+rVV10 finite-difference Γ-point phonons with their ground state, 4 runs (8 atoms): from 97 s (5×5×5 k-mesh) to 4.7 min (432 k-points) on 16 vCPUs (AMD EPYC), summing to 15 min.", "Together these used 4.2 vCPU-hours."]}}